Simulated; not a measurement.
{"formula": "Be3Mn4Si3O12S", "space_group": "P-43n", "property": "the elastic constants, and the bulk, shear and Young's moduli", "method": {"name": "small strains, starting from the crystal as relaxed in r²SCAN+D3", "program": "our DFT code", "run_in": "r²SCAN+D3", "as_run": ["Our DFT code strained the relaxed crystal, in r²SCAN+D3."], "in_general": "The cell is strained slightly along each independent direction, its atoms are relaxed, and the elastic constants are read from the stresses, in the ground state's own method and magnetic order. The moduli are Hill's means for a dense polycrystal at 0 K. They say how a perfect crystal gives at first, and nothing of when it yields or breaks. Our DFT code, VASP or ABINIT gives the forces and stresses, and our own scripts fit the constants to them. Outside our DFT code they also relax the atoms, and they correct VASP's stress for its cutoff."}, "notes": ["Our DFT code strained the relaxed crystal, in r²SCAN+D3."], "caution": "Some of these results are doubtful; see the notes after them.", "values": {"bulk_modulus_in_GPa": 125, "shear_modulus_in_GPa": 46, "Young's_modulus_in_GPa": 122}, "structure": {"cell": {"a": 8.23}, "sites": [["Be", "6c", 0.25, 0.5, 0], ["Mn", "8e", 0.1682, 0.1682, 0.1682], ["Si", "6d", 0.25, 0, 0.5], ["O", "24i", 0.0857, 0.3596, 0.6404], ["S", "2a", 0, 0, 0]], "relaxed_in": "r²SCAN+D3", "starting_structure": "a calculated one from the Materials Project"}, "notes_on_the_results": {"notes": ["Elastic constants in GPa (atoms relaxed under strains of about 1%, averaged over magnetic domains): C₁₁ = 172, C₁₂ = 101, C₄₄ = 54.3.", "A polycrystal, by Hill's mean: bulk modulus 125 GPa, shear modulus 45.6 GPa, Young's modulus 122 GPa, Poisson's ratio 0.34."], "on_the_method": {"caveats": ["D3's coefficients change steeply with this crystal's size, which may have given it a false cell, energy, modulus or magnetic order."]}}, "run_times": {"this_calculation": ["Our DFT code, r²SCAN+D3 relaxation in a fixed cell for the elastic constants, 5 runs (46 atoms, 36 k-points, spin-polarised): from 70 s (2 steps) to 2.0 min (4 steps) on 16 vCPUs, summing to 8.4 min."]}}